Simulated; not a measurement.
{"formula": "FePd5Zn4", "space_group": "P4/mmm", "property": "electric field gradients and quadrupole couplings", "method": {"name": "r²SCAN", "program": "our DFT code", "known_error": "In our tests on 74 crystals, none a known magnet or with a U, 83 quadrupole couplings lay typically 10% from the measured ones, but small ones can be far off, and in four salts with nearly degenerate d orbitals Fe's Mössbauer splittings were mostly 1.6 to 3 times too large."}, "notes": ["The gradients are for atoms at rest. Vzz is the tensor's principal value of largest size. A coupling is the size of eQVzz/h, for the isotope's tabulated quadrupole moment Q (Stone, IAEA, INDC(NDS)-0833, 2021). A site's number counts its element's sites in the structure's order.", "The gradients are those of the magnetic state, whose order, uneven filling of the orbitals or slight distortion can give a site a gradient or an asymmetry that the structure's symmetry forbids. Where it makes a site's atoms differ, the largest is given. An NQR line leaves out the hyperfine field of that order, which would split it.", "The remaining notes are on the crystal's structure and ground state.", "r²SCAN puts the magnetic metals Cr, Fe and Co too low in energy beside many of their compounds, so one that has been made can seem unstable, most of all where that element is among its competing phases.", "r²SCAN can give a metal moments that are too large, or that the real one lacks, and can choose the wrong order."], "caution": "Some of these results are doubtful; see the notes after them.", "values": {"sites": {"Fe": {"Vzz_1e21_V_per_m2": -0.49, "asymmetry": 0.0}, "Pd1": {"Vzz_1e21_V_per_m2": 5.04, "asymmetry": 0.0, "isotope": "105Pd", "quadrupole_coupling_size_MHz": 80.5, "highest_NQR_line_MHz": 24.1}, "Pd2": {"Vzz_1e21_V_per_m2": 2.23, "asymmetry": 0.0, "isotope": "105Pd", "quadrupole_coupling_size_MHz": 35.5, "highest_NQR_line_MHz": 10.7}, "Pd3": {"Vzz_1e21_V_per_m2": 4.57, "asymmetry": 0.0, "isotope": "105Pd", "quadrupole_coupling_size_MHz": 72.9, "highest_NQR_line_MHz": 21.9}, "Zn1": {"Vzz_1e21_V_per_m2": -1.77, "asymmetry": 0.0, "Vzz_axis": "along c", "isotope": "67Zn", "quadrupole_coupling_size_MHz": 5.23, "highest_NQR_line_MHz": 1.57}, "Zn2": {"Vzz_1e21_V_per_m2": -1.97, "asymmetry": 0.0, "Vzz_axis": "along c", "isotope": "67Zn", "quadrupole_coupling_size_MHz": 5.82, "highest_NQR_line_MHz": 1.74}}}, "structure": {"cell": {"a": 2.878, "c": 16.827}, "sites": [["Fe", "1a", 0, 0, 0], ["Pd", "1d", 0.5, 0.5, 0.5], ["Pd", "2h", 0.5, 0.5, 0.1001], ["Pd", "2h", 0.5, 0.5, 0.3002], ["Zn", "2g", 0, 0, 0.2004], ["Zn", "2g", 0, 0, 0.4001]], "relaxed_in": "r²SCAN", "starting_structure": "a calculated one from the Alexandria database"}, "ground_state": {"method": "r²SCAN", "program": "our DFT code", "energy_above_hull_meV_per_atom": 14, "magnetic_order": "ferromagnetic", "kind_of_order_is_decided_in_this_method": false}, "notes_on_the_results": {"notes": ["The gradient at Pd1, Pd2 and Pd3 is what is left of large parts that cancel. In our repeats of gradients over 0.3 × 10²¹ V/m² that passed our other checks, our DFT code's and VASP's sizes differed by over a quarter at 3 of 36 sites of Pd and 12 of 55 of Pt.", "At Fe, Pd1, Pd2 and Pd3, a coarser mesh of k-points may change the gradient by up to a quarter, or by 0.04 × 10²¹ V/m² where it is small.", "The remaining notes are on the crystal's structure and ground state.", "The magnetic order is undecided, since the lowest states are too close to rank with confidence.", "The magnetic order is in doubt, since the runs that ranked the orders may have filled the orbitals differently."]}, "run_times": {"this_property": ["Our DFT code, r²SCAN single point with electric field gradients, 2 runs (10 atoms, spin-polarised): 56 s (1,452 k-points) and 73 s (2,904 k-points) on 16 vCPUs (AMD EPYC)."]}}